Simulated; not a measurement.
{"formula": "CoRuZnGe", "space_group": "F-43m", "property": "plasma frequency and Fermi velocity", "method": {"name": "r²SCAN", "program": "The DFT code and BoltzTraP2 26.3.1", "known_error": "In our tests on 28 metals, its plasma frequencies missed the measured ones by 13% in the median and were mostly too high, most of all in the magnets Fe and FeSn, at 1.7 and 2.6 times the measured."}, "notes": ["BoltzTraP2 interpolated the bands from 213 irreducible k-points. The sums over the Fermi surface are at 300 K, without spin–orbit coupling, averaged over magnetic domains. The plasma frequency is Drude's, unscreened. All electrons are taken to have one mean free path λ, which isn't calculated. Correlations that make electrons heavier are left out.", "These are the figures of the magnetic order that is given, and can change much with that order.", "The remaining notes are on the crystal's structure and ground state.", "r²SCAN puts the magnetic metals Cr, Fe and Co too low in energy beside many of their compounds, so one that has been made can seem unstable, most of all where that element is among its competing phases."], "caution": "The crystal's structure or ground state is in some doubt; see the notes after the results.", "structure": {"cell": {"a": 5.86}, "sites": [["Co", "4a", 0, 0, 0], ["Ru", "4b", 0.5, 0.5, 0.5], ["Zn", "4c", 0.25, 0.25, 0.25], ["Ge", "4d", 0.75, 0.75, 0.75]], "relaxed_in": "r²SCAN", "starting_structure": "a calculated one from the Open Quantum Materials Database"}, "values": {"plasma_frequency_eV": 4.94, "rms_fermi_velocity_1e5_m_per_s": 6.6, "resistivity_times_mean_free_path_1e-16_ohm_m2": 13.6}, "ground_state": {"method": "r²SCAN", "program": "dft", "energy_above_hull_meV_per_atom": 97, "magnetic_order": "antiferromagnetic"}, "notes_on_the_results": {"notes": ["On their own k-mesh, these sums have 0.27 states per eV and atom at the Fermi level.", "The remaining notes are on the crystal's structure and ground state.", "Only some starts reach its moments, and DFT often gives such a metal moments that the real one lacks, so this one's may not be real."]}, "run_times": {"this_property": ["r²SCAN single point with band energies, 3 runs (8 atoms, 864 k-points, spin-polarised): from 21 s (bands at 98 k-points) to 36 s (bands at 320 k-points) on 16 vCPUs (AMD EPYC), summing to 82 s.", "BoltzTraP2, band interpolation and Boltzmann transport, 2 runs (8 atoms, 8 bands): 11 s (98 irreducible k-points) and 11 s (213 irreducible k-points) on 4 vCPUs (Intel Xeon).", "Together these used 23 vCPU-minutes."]}}